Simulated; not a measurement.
{"formula": "Ag3V4S8", "space_group": "Cm", "property": "refractive index and optical absorption", "method": {"name": "r²SCAN by independent particles, moved to HSE06's gap, without excitons, local fields, phonons or spin–orbit coupling", "program": "dft", "known_error": "We have no test on magnets, and in our tests on 54 other crystals with direct gaps over 1.2 eV, it missed the refractive index measured below the gap by 3% on average."}, "notes": ["HSE06 can open a false gap in a magnetic chalcogenide, pnictide or intermetallic compound of V, Cr, Fe, Co or Ni that is really a metal, or make a real gap far too wide: in one of our tests three times the measured one.", "The onsets share the error of HSE06's gap. In our tests on 44 magnetic insulators of 3d metals, HSE06 missed the measured gap, mostly an edge of absorption, by 0.7 eV on average, and was usually too wide.", "The remaining notes are on the crystal's structure and ground state.", "r²SCAN can choose the wrong magnetic order, or give one to a crystal that really has none."], "caution": "Some of these results are doubtful; see the notes after them.", "values": {"refractive_index_at_long_wavelengths": 3.31, "electronic_permittivity": 10.9, "refractive_index_at_589_nm": 3.14, "refractive_index_at_589_nm_by_polarisation": {"along b": 2.25, "at 24° from c": 3.48, "at 54° from a": 3.76}, "birefringence_at_long_wavelengths": 0.379, "birefringence_at_589_nm": 1.505, "abbe_number": null, "onset_of_direct_absorption_at_1_per_μm_eV": 1.39, "onset_above_band_gap_eV": 0.06, "onset_of_direct_absorption_at_10_per_μm_eV": 1.54, "direct_absorption_at_589_nm_per_μm": 28, "efficiency_of_an_ideal_solar_cell_0.5_μm_thick_by_direct_absorption_percent": 31.5}, "structure": {"cell": {"a": 11.871, "b": 6.94, "c": 7.909, "beta": 120.76}, "sites": [["Ag", "2a", 0, 0, 0], ["Ag", "4b", 0.2125, 0.2307, 0.0094], ["V", "2a", 0.2992, 0, 0.5515], ["V", "2a", 0.798, 0, 0.5414], ["V", "4b", 0.0783, 0.2737, 0.5422], ["S", "2a", 0.0446, 0, 0.7174], ["S", "2a", 0.0749, 0, 0.3453], ["S", "2a", 0.5464, 0, 0.745], ["S", "2a", 0.5745, 0, 0.318], ["S", "4b", 0.307, 0.2524, 0.7645], ["S", "4b", 0.3367, 0.245, 0.366]], "relaxed_in": "r²SCAN", "starting_structure": "a guess, made by putting other elements into another crystal's structure, and relaxing or resizing it with learned potentials"}, "ground_state": {"method": "r²SCAN", "program": "dft", "energy_above_hull_meV_per_atom": 7, "magnetic_order": "antiferromagnetic", "kind_of_order_is_decided_in_this_method": false}, "notes_on_the_results": {"notes": ["Every transition is moved up by 0.95 eV, which makes the least direct gap 1.38 eV, as in HSE06. The band gap in HSE06 is 1.33 eV, and without phonons nothing is absorbed between the two.", "The transition across r²SCAN's least direct gap is forbidden or nearly so: its Kane energy 2|p|²/m is under 0.01 eV. The first transition at that point whose mean Kane energy is 1 eV or more lies 2.72 eV higher.", "The polarisations' onsets lie close together: their spread, from where one reaches 1 per μm to where all do, is 0.05 eV.", "Up to 8 eV, the mean ε₂, smoothed by 0.1 eV, has peaks of 11 at 2.0 eV and 8.9 at 5.5 eV.", "Light of 589 nm lies above the direct gap, so the index there is the real part of a complex one, which we haven't tested and which can change fast with the wavelength. The mean index doesn't rise from 656 nm to 486, where it is 4.12 and 3.11, so it has no Abbe number.", "Sunlight (AM1.5G) offers 35.3 mA/cm² above the band gap of 1.33 eV, of which a film 500 nm thick on a mirror, with no reflection at its front, absorbs 33.3 by direct transitions. With only the radiative loss of a perfect absorber with that gap, a film's efficiency would be 31.5%. That is as uncertain as the absorption near the edge.", "The shift exceeds the gap that it corrects, so the strength of the absorption near the edge is uncertain. Where that absorption is strong, the index is uncertain too, even at long wavelengths. In a magnet one shift for all transitions is crude, and those within an ion's own shell, which colour many such crystals, are missing.", "The remaining notes are on the crystal's structure and ground state.", "The magnetic order is undecided, since a last start reached a state below the one that is given, and no other orders were tried there.", "Relaxed from the opposed order's symmetrised structure and larger moments, the crystal reaches a state with parallel spins that lies 1.5 meV per V below the state that is given, with a gap of about 0.3 eV.", "Without a U, the gap in r²SCAN of a compound with moments on an open d shell can be several times too narrow."]}, "run_times": {"this_property": ["HSE06 single point with band energies, 2 runs (30 atoms, 15 k-points, bands at 7 k-points, spin-polarised): 2.0 to 2.5 min each on 32 vCPUs (AMD EPYC).", "PBEsol+U single point, 6 runs (30 atoms, 9 k-points, spin-polarised): 14 to 35 s each on 4 vCPUs (AMD EPYC), summing to 2.4 min.", "PBEsol+U search for the lowest filling of the orbitals (30 atoms, 9 k-points, spin-polarised, light settings): 7.6 min on 4 vCPUs (AMD EPYC).", "r²SCAN single point with independent-particle optics (30 atoms, 72 k-points, 36-point k-mesh for the optics, 307 bands, k·p interpolation between the k-points, spin-polarised): 3.1 min on 16 vCPUs (AMD EPYC).", "r²SCAN single point with independent-particle optics (30 atoms, 72 k-points, 1 k-point for the optics, 76 empty bands, spin-polarised): 2.7 min on 16 vCPUs (AMD EPYC).", "Together these used 4.7 vCPU-hours."]}}